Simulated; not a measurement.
{"formula": "Sc4CSb2N", "space_group": "P-3m1", "property": "magnetic ground state among collinear orders", "method": {"name": "r²SCAN", "program": "dft", "known_error": "On metals with no moment on V to Ni or in an f shell in our tests, it told rightly whether a magnet has a net moment or is an antiferromagnet in 4 of 7, gave moments to 7 of 18 that have no magnetic order, and made weak magnets' moments several times too large. Its competing phases and elements may have used any of our builds. Put on one zero, their energies agreed within 0.13 meV per atom in nine of ten, but about one magnetic run in fifty ended in another state."}, "notes": ["The values leave out spin–orbit coupling."], "values": {"magnetic_order": "none", "kind_of_order_is_decided_in_this_method": true, "net_moment_μB_per_formula_unit": 0.0}, "structure": {"cell": {"a": 3.389, "c": 14.024}, "sites": [["Sc", "2d", "1/3", "2/3", 0.0854], ["Sc", "2d", "1/3", "2/3", 0.417], ["C", "1a", 0, 0, 0], ["Sb", "2d", "1/3", "2/3", 0.7463], ["N", "1b", 0, 0, 0.5]], "relaxed_in": "r²SCAN", "starting_structure": "a calculated one from the Open Quantum Materials Database"}, "ground_state": {"method": "r²SCAN", "program": "dft", "energy_above_hull_meV_per_atom": 125}, "notes_on_the_results": {"notes": ["No lower state came from starting with parallel or opposed spins. The first, coarse run had moments, which died in the relaxation."]}}